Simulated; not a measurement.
{"formula": "C6H8F12N4Ta2", "space_group": "P2_1/c", "property": "Bader charges", "method": {"name": "r²SCAN+rVV10, with Bader's analysis of the density", "program": "our DFT code", "known_error": "In our tests on over 100 crystals, our DFT code's and VASP's mean charges of an element differed by 0.01 e in the median, and by about 0.3 e at most, in perchlorates, where our DFT code's match a calculation with all the electrons."}, "notes": ["Sites are numbered by element in the order of the structure's list, and are given only where an element's atoms differ by 0.05 e or more.", "A Bader charge is not an oxidation state: in a salt it's usually smaller, and in an alloy it also counts how the atoms share the space.", "Our own script averages the atoms' charges, and gives any maximum of the density on a bond between two like atoms of a non-metal or metalloid to those atoms.", "The values leave out spin–orbit coupling.", "The remaining notes are on the crystal's structure and ground state.", "In a crystal of molecules, the gap in r²SCAN+rVV10 was typically 35 to 45% narrower than by G₀W₀ in our tests."], "structure": {"cell": {"a": 5.031, "b": 13.674, "c": 10.668, "beta": 108.02}, "sites": [["Ta", "4e", 0.1688, 0.1908, 0.0497], ["C", "4e", 0.2804, 0.551, 0.1042], ["C", "4e", 0.413, 0.5703, 0.8361], ["C", "4e", 0.4695, 0.0044, 0.5617], ["N", "4e", 0.2859, 0.5181, 0.2226], ["N", "4e", 0.4722, 0.054, 0.7586], ["H", "4e", 0.1464, 0.611, 0.059], ["H", "4e", 0.1771, 0.5437, 0.2827], ["H", "4e", 0.2602, 0.6275, 0.8259], ["H", "4e", 0.4928, 0.5891, 0.6536], ["F", "4e", 0.0574, 0.1988, 0.6299], ["F", "4e", 0.0849, 0.1025, 0.1729], ["F", "4e", 0.2105, 0.676, 0.5601], ["F", "4e", 0.2379, 0.2257, 0.4224], ["F", "4e", 0.2734, 0.0791, 0.9664], ["F", "4e", 0.539, 0.2042, 0.163]], "relaxed_in": "r²SCAN+rVV10", "starting_structure": "a measured one from the Crystallography Open Database"}, "values": {"mean_charges_e": {"Ta": 3.29, "C": 0.35, "N": -0.83, "H": 0.38, "F": -0.7}, "charges_of_unlike_sites_e": {"C1": 0.49, "C2": 0.49, "C3": 0.07, "H1": 0.18, "H2": 0.57, "H3": 0.21, "H4": 0.57}, "mean_basin_volumes_Å3": {"Ta": 8.6, "C": 10.0, "N": 11.9, "H": 3.6, "F": 16.3}}, "ground_state": {"method": "r²SCAN+rVV10", "program": "our DFT code", "energy_above_hull_meV_per_atom": 92, "magnetic_order": "none"}, "notes_on_the_results": {"notes": ["The remaining notes are on the crystal's structure and ground state.", "Its volume ends 7% smaller than in the measured structure from which it began. The calculation leaves out thermal and zero-point expansion."]}, "run_times": {"this_property": ["Our DFT code, r²SCAN+rVV10 single point with Bader charges (64 atoms, 60 k-points): 55 s on 16 vCPUs (Intel Xeon)."]}}